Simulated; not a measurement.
{"step": "SiHCl3* → SiHCl2* + Cl*", "face": "CoSi₂(110)", "about": "Part of a network of reactions for the thermal atomic layer deposition of CoSi2 on itself. The slab was cut from the crystal at rev-vdW-DF2's lattice (a = 5.349 Å), and is 7.6 Å thick, with its lowest 60% of atoms held and Co and Si outermost. In rev-vdW-DF2 its surface energy is 16% above that of the lowest face that was tried, (111), at chemical potentials midway between those of the film's equilibria with its two neighbouring solids. In rev-vdW-DF2's tests of this slab with Cl, CO and an adatom, a finer k-mesh than the energies' moved an energy of adsorption by up to 0.03 eV (1.8%), a wider cell (where the site was the same) by 0.02 eV (1.3%), and more held layers by 0.03 eV (1.8%), where the percentages are of those energies' mean size.", "method": "Plane-wave PAW DFT in our DFT code. rev-vdW-DF2 made the structures and vibrations, from starts that learned potentials proposed, and r²SCAN+rVV10, optB88-vdW and RPBE are single points on those structures. optB88-vdW is close kin to rev-vdW-DF2, so their agreement shows little, and RPBE has no dispersion, so it binds large fragments too weakly. A star marks what is adsorbed. Each fragment is alone in its cell on a clean face, where a film that grows is crowded and rough. Energies are electronic, with no zero-point energy unless they say so. The slab is Co30Si60, with its lowest 54 atoms held, in a cell of 1.21 nm² by 25 Å, with a dipole correction. Its k-mesh is 2×2 shifted for structures and 3×3 shifted for energies, which are extrapolated from a Gaussian smearing of 0.2 eV. Each energy had a search for lower electronic states. rev-vdW-DF2's also tested for a magnet, and the other methods have spin only where it found one. Wavenumbers are with the slab held still, so by the reduced mass the stretch of a bond to one of its atoms is too low, by up to about half where that atom is much the lighter. Reactants and products are each at their lowest found, and apart, from runs that aren't among those timed here. For a metal complex that any cycle doses, a whole silane, H2, O2, O3 and N2O, that is only among the forms in which it lands from the gas. Free molecules and solids were relaxed in rev-vdW-DF2 too, in cells and meshes of their own, and each method has one cutoff for them and the slab. Atoms count as bonded within 1.22 times the sum of their covalent radii plus 0.1 Å, and hollows of different stacking aren't told apart.", "search": "The learned potential PET-MAD began 18 scans and 40 guesses with the bonds half made, and refined the lowest, which it also tried at 24 other places. Another learned potential climbed from 32 copies of the lowest tops. DFT tried 2 of the lowest paths, and a lower one may exist. Moves between sites and conformers are taken to be faster than the step. One calculator jumped between all these structures, which is the likely cause of any warning on its trajectory's energy.", "known_errors": ["Against 15 barriers of small molecules on Ru, Rh, Ir and NiAl, derived from measurements (three are those of functionals that match molecular beams, one of them RPBE), the mean absolute error was 0.41 eV (46% of the mean size) in rev-vdW-DF2, 0.50 (55%) in r²SCAN+rVV10, 0.35 (39%) in optB88-vdW and 0.16 (18%) in RPBE. On average rev-vdW-DF2 put the 7 from the gas 0.56 eV (77%) too low, the 5 splittings on the surface 0.29 eV (31%) too low and the 3 recombinations 0.28 eV (22%) too high. In rev-vdW-DF2, 29 differences between them of over 0.2 eV (0.87 on average) were 58% off, and 86% had the right sign. So rev-vdW-DF2 missed our pass mark (0.2 eV and 25%, with differences under 50% off and 85% right in sign). RPBE met it. Trends between faces are barely tested. No measured case had a halogen, a precursor or a large ligand, or was on Mo or a silicide.", "A random 162 steps were searched again on PET-MAD alone, about three times as hard and from another seed. In rev-vdW-DF2 its top was over 0.1 eV lower (about 14% of a typical barrier) in 24, and that much higher in 11. Only 10 of the lower ones were converged saddles that lead to the products, and those were at most 0.5 eV lower.", "As a test of the program alone, VASP made r²SCAN+rVV10 single points on the same structures for 1099 steps of smaller fragments without spin. Its barriers differed from our DFT code's by a mean 0.004 eV (0.6% of their mean size), and by at most 0.03."], "outcome": "The top is a saddle that was converged on DFT's forces, with a negative curvature along its mode. DFT relaxations from its two sides gave the structures before and after it. Those could stop at 0.05 eV/Å, so either may be a shelf and no true minimum.", "top_above_the_reactants_eV": {"rev-vdW-DF2": 0.37, "r²SCAN+rVV10": 0.3, "optB88-vdW": 0.46, "RPBE": 0.67, "range": "0.37 eV, 82% of their mean size (0.16 eV without RPBE)"}, "top_above_the_free_molecule_eV": {"rev-vdW-DF2": -0.07, "r²SCAN+rVV10": -0.18, "optB88-vdW": -0.07, "RPBE": 0.92, "range": "1.10 eV, 355% of their mean size (0.11 eV without RPBE)", "signs": "differ, but only by RPBE's"}, "reaction_energy_eV": {"rev-vdW-DF2": -0.89, "r²SCAN+rVV10": -1.13, "optB88-vdW": -0.76, "RPBE": -0.6, "range": "0.53 eV, 63% of their mean size (0.37 eV without RPBE)", "signs": "agree"}, "rates": {"about": "By transition-state theory, at kT/h over the highest in free energy of the top and the two sides, with no tunnelling, diffusion or count of equivalent paths. Where two fragments meet, a constant is per site, and is to be multiplied by both coverages. The adsorbate's atoms vibrate harmonically on a rigid slab, with imaginary modes and those under 50 cm⁻¹ raised to that, which understates the entropy of what is loosely bound.", "°C": [200, 300, 400], "forward": {"rev-vdW-DF2_zero_point_change_to_the_top_eV": -0.03, "rev-vdW-DF2_prefactor_over_the_top_at_300_°C_per_s": "1.0e+12", "log10_rate_constant_per_s": {"rev-vdW-DF2": [8.5, 9.1, 9.5], "r²SCAN+rVV10": [9.2, 9.7, 10.1], "optB88-vdW": [7.5, 8.3, 8.9], "RPBE": [5.2, 6.4, 7.2], "range": [4.0, 3.3, 2.9], "range_without_RPBE": [1.7, 1.4, 1.2]}}, "backward": {"rev-vdW-DF2_zero_point_change_to_the_top_eV": 0.0, "rev-vdW-DF2_prefactor_over_the_top_at_300_°C_per_s": "6.5e+12", "log10_rate_constant_per_s": {"rev-vdW-DF2": [-0.6, 1.8, 3.4], "r²SCAN+rVV10": [-2.4, 0.3, 2.1], "optB88-vdW": [-0.2, 2.1, 3.7], "RPBE": [-0.8, 1.6, 3.3], "range": [2.2, 1.8, 1.6], "range_without_RPBE": [2.2, 1.8, 1.6]}}, "from_the_gas": {"about": "Of an ideal gas that is trapped at every collision, and then either leaves or takes this step, on 15 sites a nm².", "collisions_per_site_and_s_at_10_Pa": [6900.0, 6300.0, 5800.0], "log10_chance_per_collision": {"rev-vdW-DF2": [-3.6, -3.6, -3.6], "r²SCAN+rVV10": [-2.4, -2.6, -2.7], "optB88-vdW": [-3.6, -3.6, -3.5], "RPBE": [-14.1, -12.2, -10.9], "range": [11.7, 9.6, 8.2], "range_without_RPBE": [1.2, 1.0, 0.9]}}}, "in_rev-vdW-DF2": {"apart": {"SiHCl3*": "Cl to 1 Co", "Cl*": "Cl to 1 Co and 1 Si", "SiHCl2*": "Si to 1 Co and 1 Si; H to 1 Co"}, "along_the_path": {"before": {"eV_against_the_top_on_the_structures_mesh": -0.35, "parting_Si2–Cl5_Å": 2.09, "bonded": "Cl to 1 Co"}, "top": {"eV_against_the_top_on_the_structures_mesh": 0.0, "parting_Si2–Cl5_Å": 2.15, "bonded": "Cl to 1 Co"}, "after": {"eV_against_the_top_on_the_structures_mesh": -0.79, "parting_Si2–Cl5_Å": 3.2, "bonded": "Si to 1 Co and 1 Si; Cl to 1 Co and 1 Si"}}, "at_the_top": {"bonds_to_the_slab_Å": {"Cl5–Co(s)": [2.41]}, "own_bonds_Å": {"Cl1–Si2": 2.07, "Si2–H3": 1.51, "Si2–Cl4": 2.07, "Si2–Cl5": 2.15}, "bader_charge_e": -0.2, "bader_charges_e": {"Cl1": -0.73, "Si2": 2.54, "H3": -0.6, "Cl4": -0.73, "Cl5": -0.68}, "work_function_eV": {"clean": 5.09, "with_it": 5.19}, "d_band_centre_of_the_bonded_atoms_when_clean_eV": -1.17, "largest_move_of_a_slab_atom_Å": 0.19, "wavenumbers_cm-1": "90i 24 32 36 61 150 162 170 218 363 458 531 708 733 1899", "structure_Å": "Cl1 0.00 0.00 3.45; Si2 -0.99 1.43 2.33; H3 0.03 1.73 1.25; Cl4 -1.05 3.24 3.33; Cl5 -3.02 0.78 2.57; Co(s) -2.80 0.85 0.17"}}, "notes": ["SiHCl3* is taken as it lands from the gas, with no full bond from its Si to the slab. A form with one may be much lower, and may be the one in which it lands on another face.", "In RPBE the reactant lies above the free molecule at this structure, so that method's rates here mean little."], "doubts": ["Some of these results are doubtful; see the notes after them."], "notes_on_the_results": {"doubts": ["On PET-MAD the molecule broke as it landed in 12 of 112 tries, so it probably also has a faster way to split than this one."]}, "run_times": ["a search for a fragment's poses with the learned potential PET-MAD (95 atoms): 813 s on 16 vCPUs (AMD EPYC).", "a search for a step's saddles with the learned potential PET-MAD (95 atoms): 1,827 s on 16 vCPUs (Intel Xeon).", "rev-vdW-DF2 search for a saddle and its ends in our DFT code, with the learned potential PET-MAD choosing the steps (95 atoms): 1,168 s on 16 vCPUs (Intel Xeon).", "rev-vdW-DF2 relaxation of a slab in our DFT code (90 atoms): 25 s on 16 vCPUs (AMD EPYC).", "rev-vdW-DF2 single point on a slab in our DFT code, with a search for lower electronic states, 3 runs (90 to 95 atoms): 59 to 470 s each on 16 vCPUs (AMD EPYC, Intel Xeon).", "r²SCAN+rVV10 single point on a slab in our DFT code, with a search for lower electronic states, 2 runs (90 to 95 atoms): 132 to 227 s each on 16 vCPUs (AMD EPYC).", "optB88-vdW single point on a slab in our DFT code, with a search for lower electronic states, 2 runs (90 to 95 atoms): 64 to 154 s each on 16 vCPUs (Intel Xeon).", "RPBE single point on a slab in our DFT code, with a search for lower electronic states, 2 runs (90 to 95 atoms): 38 to 40 s each on 16 vCPUs (AMD EPYC).", "searches for saddles and their ends with a learned potential, and not DFT (95 atoms): 22 s on one shared H100.", "rev-vdW-DF2 force constants of an adsorbate by finite differences in our DFT code (95 atoms): 1,220 s on 16 vCPUs (Intel Xeon)."]}